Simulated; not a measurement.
{"formula": "Ge2MoO6", "space_group": "C2/c", "property": "electronic permittivity and Born charges", "method": {"name": "HSE06 perturbation theory, with the ions held, on the structure from r²SCAN+U (U = 2.7 eV on Mo), in its magnetic order", "program": "dft", "known_error": "In our tests of HSE06 on 15 magnetic insulators, beside four in which it gave no value or didn't finish, the electronic permittivity was typically 6% from the measured one, and no crystal's mean error was much over 10%, except in two compounds of Eu, whose values were 20 and 51% too high, but no tested crystal had a moment on a 4d or 5d metal."}, "notes": ["The indices and the reflectance, at normal incidence, hold well below the gap and above the vibrations, and the polarisability is by Clausius and Mossotti's relation. A single permittivity is a mean over directions, and the single index and the reflectance follow from the mean electronic permittivity. The principal indices are listed lowest first, and the birefringence is their spread.", "Tensors have x along a and y in the plane of a and b, and a Born tensor is that of the atom at its site's listed position, with a row for each direction of the field. An element's sites are numbered in the structure's order.", "The structure's stability wasn't tested in HSE06.", "The remaining notes are on the crystal's structure and ground state.", "The gap in r²SCAN+U may be too narrow, but a U on Mo or W can also open a gap in a crystal that is really a metal.", "r²SCAN+U can choose the wrong magnetic order, or give one to a crystal that really has none."], "caution": "Some of these results are doubtful; see the notes after them.", "structure": {"cell": {"a": 9.91, "b": 9.035, "c": 5.649, "beta": 109.71}, "sites": [["Ge", "8f", 0.1961, 0.0879, 0.2373], ["Mo", "4e", 0, 0.4077, 0.25], ["O", "8f", 0.1138, 0.4272, 0.6428], ["O", "8f", 0.1308, 0.0087, 0.4571], ["O", "8f", 0.1357, 0.2683, 0.1957]], "relaxed_in": "r²SCAN+U (U = 2.7 eV on Mo)", "starting_structure": "a calculated one from the Alexandria database"}, "values": {"electronic_permittivity": 3.7, "refractive_index": 1.92, "principal_refractive_indices": [1.861, 1.952, 1.958], "birefringence": 0.097, "reflectance_below_the_gap": 0.1, "electronic_polarisability_Å3_per_formula_unit": 13.5, "electronic_permittivity_tensor": [[3.78, 0, -0.13], [0, 3.81, 0], [-0.13, 0, 3.51]], "born_charges_e": [{"site": "Ge", "mean": 3.88, "tensor": [[3.89, -1.2, 0.14], [-0.67, 4.04, -0.28], [0.01, 0.04, 3.72]]}, {"site": "Mo", "mean": 4.96, "tensor": [[5.43, 0, -0.89], [0, 5.58, 0], [-0.74, 0, 3.89]]}, {"site": "O1", "mean": -2.2, "tensor": [[-2.55, 0.88, -0.22], [0.88, -1.81, -0.42], [-0.01, -0.53, -2.25]]}, {"site": "O2", "mean": -1.88, "tensor": [[-1.56, -0.24, 0.33], [-0.25, -1.63, 0.84], [0.32, 0.84, -2.44]]}, {"site": "O3", "mean": -2.28, "tensor": [[-2.49, 1.6, 0.2], [1.73, -3.38, -0.05], [0.05, 0.1, -0.98]]}]}, "ground_state": {"method": "r²SCAN+U", "program": "dft", "energy_above_hull_meV_per_atom": 109, "magnetic_order": "ferromagnetic"}, "notes_on_the_results": {"notes": ["Where the gap without exact exchange is narrow or closed, as it is here, HSE06's electronic permittivity can be far off.", "The remaining notes are on the crystal's structure and ground state.", "A U works against bonds between atoms of Mo or W, and favours moments in their place. In this crystal, atoms of Mo or W have moments, and their polyhedra share edges or faces. Not all such neighbours really bond. But if these do, their moments, their couplings and the gap may be false, and a form with shorter bonds may be more stable. An oxide may also seem much more stable than it is: of 36 with such moments, the U lowered the energy above the hull in 28, and by over 100 meV per atom in 11."]}, "run_times": {"this_property": ["HSE06 single point (18 atoms, 36 k-points, spin-polarised): 3.7 min on 16 vCPUs (AMD EPYC).", "HSE06 DFPT permittivity and Born charges with their ground state (18 atoms, 36 k-points, 96-point k-mesh for the field's response in a reduced basis, 12-point k-mesh for the exact exchange in that response, spin-polarised): 63 min on 32 vCPUs (AMD EPYC).", "Together these used 34 vCPU-hours."]}}